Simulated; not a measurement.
{"formula": "Ag6MgF8", "space_group": "R-3", "property": "band gap", "method": {"name": "HSE06, without phonons or spin–orbit coupling, but for the values that name the coupling", "program": "dft", "known_error": "In our tests on 80 compounds of Cu or Ag, HSE06 missed the measured gap by 0.35 eV on average, and was usually too narrow."}, "notes": ["Coordinates of k are in the reciprocal axes of the conventional cell."], "structure": {"cell": {"a": 7.069, "c": 14.085}, "sites": [["Ag", "18f", 0.0004, 0.4228, 0.9063], ["Mg", "3a", 0, 0, 0], ["F", "6c", 0, 0, 0.3508], ["F", "18f", 0.0296, 0.7875, 0.9191]], "relaxed_in": "r²SCAN", "starting_structure": "a calculated one from the Alexandria database"}, "values": {"band_gap_eV": 2.35, "gap_type": "indirect", "valence_top_at": "zone-boundary point k = (0.5, 0, 0.5)", "conduction_bottom_at": "Γ", "least_direct_gap_eV": 2.49, "least_direct_gap_at": "Γ", "band_gap_with_spin_orbit_eV": 2.28}, "ground_state": {"method": "r²SCAN", "program": "dft", "energy_above_hull_meV_per_atom": 24, "band_gap_eV": 1.05, "magnetic_order": "none"}, "notes_on_the_results": {"notes": ["The gap with spin–orbit coupling is HSE06's, less the 0.07 eV that the coupling takes from the gap in r²SCAN on this structure."]}, "run_times": {"this_property": ["HSE06 single point with band energies (15 atoms, 80 k-points, bands at 3 k-points): 46 s on 16 vCPUs (AMD EPYC).", "r²SCAN+SOC single point with band energies (15 atoms, 50 k-points, with a search for the band edges over many further k-points): 10 s on 16 vCPUs (AMD EPYC).", "Together these used 15 vCPU-minutes.", "Of these, the runs added for a study of the band edges with spin–orbit coupling (methods run: r²SCAN+SOC) used 2.7 vCPU-minutes.", "A calculation may also rest on runs that weren't added for it."]}}